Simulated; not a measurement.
{"formula": "Bi4HgS7", "space_group": "Cm", "property": "refractive index and optical absorption", "method": {"name": "r²SCAN with spin–orbit coupling, by independent particles, with the shift that would give HSE06's gap without the coupling, and without excitons, local fields or phonons", "program": "dft", "known_error": "In our tests it missed 15 measured gaps of compounds of Tl, Pb or Bi by 0.4 eV on average, mostly too low, and eight refractive indices were 4% too high."}, "notes": ["Each transition is smeared by 0.1 eV, which limits how well an onset is placed.", "The remaining notes are on the crystal's structure and ground state.", "The ground state's two gaps alone don't show whether spin–orbit coupling has inverted the bands.", "Without spin–orbit coupling, the gap in r²SCAN+rVV10 of a compound of Pb, Bi or Po can be far wider than the real one, as it is in PbTe and Bi₂Te₃.", "With spin–orbit coupling a gap in r²SCAN+rVV10 is usually too narrow, unless the bands are inverted, so it needn't be nearer the real one than the gap without."], "caution": "Some of these results are doubtful; see the notes after them.", "structure": {"cell": {"a": 13.581, "b": 4.012, "c": 11.691, "beta": 107.56}, "sites": [["Bi", "2a", 0, 0, 0], ["Bi", "2a", 0.1531, 0, 0.4322], ["Bi", "2a", 0.3137, 0, 0.1582], ["Bi", "2a", 0.6711, 0, 0.7432], ["Hg", "2a", 0.9065, 0, 0.5674], ["S", "2a", 0.0319, 0, 0.7636], ["S", "2a", 0.2751, 0, 0.6532], ["S", "2a", 0.3458, 0, 0.9463], ["S", "2a", 0.5506, 0, 0.5171], ["S", "2a", 0.6556, 0, 0.0513], ["S", "2a", 0.7796, 0, 0.3744], ["S", "2a", 0.9612, 0, 0.2143]], "relaxed_in": "r²SCAN+rVV10", "starting_structure": "a calculated one from the Alexandria database"}, "values": {"refractive_index_at_long_wavelengths": 3.64, "electronic_permittivity": 13.2, "refractive_index_at_589_nm": 4.64, "refractive_index_at_589_nm_by_polarisation": {"nearly perpendicular to the ab plane": 4.27, "along b": 4.8, "at 8° from a": 4.86}, "birefringence_at_long_wavelengths": 0.429, "birefringence_at_589_nm": 0.589, "abbe_number": null, "onset_of_direct_absorption_at_1_per_μm_eV": 1.28, "onset_above_band_gap_eV": 0.43, "onset_of_direct_absorption_at_10_per_μm_eV": 1.84, "direct_absorption_at_589_nm_per_μm": 22, "efficiency_of_an_ideal_solar_cell_0.5_μm_thick_by_direct_absorption_percent": 20.9}, "ground_state": {"method": "r²SCAN+rVV10", "program": "dft", "energy_above_hull_meV_per_atom": 24, "magnetic_order": "none"}, "notes_on_the_results": {"notes": ["Every transition is moved up by 0.33 eV, which without the coupling would make the least direct gap 1.50 eV, as in HSE06. The coupling narrows r²SCAN's least direct gap by 0.63 eV, to 0.54 eV, which the shift makes 0.87 eV. It narrows r²SCAN's band gap by 0.62 eV, and the same change turns the 1.47 eV in HSE06 into 0.86 eV.", "Direct absorption that is under 1 per μm, but can still matter in a thick piece, begins at the least direct gap of 0.87 eV.", "Some polarisation reaches 1 per μm at 1.24 eV, and at 1.50 eV all of them do, a spread of 0.26 eV. The first polarisation lies along b and the last nearly perpendicular to the ab plane, 90° apart.", "Up to 8 eV, the mean ε₂, smoothed by 0.1 eV, has a peak of 19 at 3.0 eV.", "Light of 589 nm lies above the direct gap, so the index there is the real part of a complex one, which we haven't tested and which can change fast with the wavelength. The mean index doesn't rise from 656 nm to 486, where it is 4.62 and 4.43, so it has no Abbe number.", "Sunlight (AM1.5G) offers 52.2 mA/cm² above the band gap of 0.86 eV, of which a film 500 nm thick on a mirror, with no reflection at its front, absorbs 40.3. With only the radiative loss of a perfect absorber with that gap, a film's efficiency would be 20.9%.", "Without the coupling, by the same functional and shift, absorption would reach 1 per μm at 2.00 eV, which is 0.53 eV above its band gap of 1.47 eV; the spread between polarisations would be 0.28 eV; at 589 nm the absorption would be 1.9 per μm and the index 4.19; a film's efficiency would be 17.6%.", "The coupling could be strong enough here to have inverted the bands, which this crystal's symmetry wouldn't show. If it has, this isn't an ordinary insulator's spectrum."]}, "run_times": {"this_property": ["r²SCAN single point, 2 runs (12 atoms): 15 s (36 k-points) and 32 s (120 k-points) on 4 vCPUs (Intel Xeon).", "r²SCAN single point with band energies (12 atoms, 36 k-points, bands at 73 k-points): 18 s on 16 vCPUs (Intel Xeon).", "r²SCAN single point with band energies (12 atoms, 36 k-points, bands at 23 k-points): 28 s on 4 vCPUs (Intel Xeon).", "HSE06 single point with band energies (12 atoms, 60 k-points, bands at 6 k-points): 56 s on 16 vCPUs (Intel Xeon).", "r²SCAN+SOC single point with band energies (12 atoms, 36 k-points, with a search for the band edges over many further k-points): 30 s on 16 vCPUs (Intel Xeon).", "r²SCAN+SOC ground state and band symmetries (12 atoms, 72 k-points): 2.1 min on 16 vCPUs (Intel Xeon).", "r²SCAN+SOC single point with independent-particle optics (12 atoms, 144 k-points, 1,152-point k-mesh for the optics, 234 bands): 16 min on 16 vCPUs (Intel Xeon).", "r²SCAN single point with independent-particle optics (12 atoms, 144 k-points, 1,152-point k-mesh for the optics, 117 bands): 2.7 min on 16 vCPUs (Intel Xeon).", "r²SCAN single point with independent-particle optics (12 atoms, 81 k-points, 117 bands, k·p interpolation between the k-points): 2.0 min on 4 vCPUs (Intel Xeon).", "Together these used 6.1 vCPU-hours."]}}